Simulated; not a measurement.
{"formula": "AgCuGeF6", "space_group": "P-31c", "property": "optical response and colour of a metal", "method": {"name": "r²SCAN", "program": "dft", "known_error": "In our tests on 21 metals, its reflectance near 633 nm missed the measured one by 4 percentage points in the median, but by 19 to 28 in copper, TiN and AuAl₂, and in an earlier test by 38 in VN."}, "notes": ["The spectrum is that of independent particles, without local fields or spin–orbit coupling. The free electrons' damping isn't calculated, but taken as 0.1 eV. The transitions between bands are smeared by 0.1 eV, and their lifetimes, which would smooth peaks and dips, are left out.", "A reflectance is a flat surface's at normal incidence, and the colour is that of its mirror reflection in daylight. They and ε are means over polarisations. The film is free-standing and has that mean ε, and the sunlight is AM1.5G. The sphere is far smaller than the wavelength, and a value for a range is a mean over photon energy.", "Correlation, which makes the electrons of a narrow d band heavier, is left out, so the real plasma energies are probably lower.", "The remaining notes are on the crystal's structure and ground state.", "r²SCAN puts Cu's and Ag's filled d levels too high, so such a compound's gap is typically 1 to 2 eV too narrow, and can close."], "caution": "Some of these results are doubtful; see the notes after them.", "structure": {"cell": {"a": 5.477, "c": 9.593}, "sites": [["Ag", "2b", 0, 0, 0], ["Cu", "2c", "1/3", "2/3", 0.25], ["Ge", "2d", "2/3", "1/3", 0.25], ["F", "12i", 0.0566, 0.3994, 0.6431]], "relaxed_in": "r²SCAN", "starting_structure": "a calculated one from the Alexandria database"}, "values": {"unscreened_plasma_energy_of_free_electrons_eV": null, "polarisation_of_plasmon_and_onset": "none, as they are those of the mean ε", "lowest_plasmon_eV": null, "interband_onset_eV": 6.51, "reflectance_percent": {"450 nm": 5, "550 nm": 5, "633 nm": 5, "650 nm": 5}, "permittivity_at_633_nm": {"ε1": 2.5, "ε2": 0.25}, "interband_ε2": {"0.5 eV": 0.36, "0.75 eV": 0.49, "1 eV": 0.45, "1.25 eV": 0.38, "1.5 eV": 0.32, "2 eV": 0.25, "3 eV": 0.21, "5 eV": 0.23}, "colour_CIELAB": {"L*": 27, "a*": 0, "b*": 0, "C*": 0}, "sunlight_absorbed_by_an_opaque_piece_percent": 95, "daylight_through_a_10_nm_film_percent": 97, "width_of_hyperbolic_range_eV": 0.0, "absorption_of_a_small_sphere_in_water_um2_per_um3": {"400 to 700 nm": 1.7, "700 to 1350 nm": 1.4}, "mean_interband_ε2_from_800_to_2500_nm": 0.41}, "ground_state": {"method": "r²SCAN", "program": "dft", "energy_above_hull_meV_per_atom": 99, "magnetic_order": "none"}, "notes_on_the_results": {"notes": ["In this method it is a semimetal, whose few free carriers depend on how the Fermi level is smeared. Their plasma energy comes out about 0.4 eV, which is too rough to count as a value, and the plasmon gets none either.", "Up to 8 eV, the mean ε₂ of the transitions between bands has a local peak of 1.1 at 7.0 eV. It first reaches 1 at 6.51 eV.", "Between 0.5 and 5 eV, a small sphere of it in water absorbs with its most prominent peak at 4.64 eV, where its cross-section for each volume is 3.7 μm² per μm³ and ε is 2.6 + 0.31i. The sphere's plasmon needs ε₁ near −3.5 and a small ε₂."]}, "run_times": {"this_property": ["r²SCAN single point with independent-particle optics (18 atoms, 320 k-points, 78 empty bands, k·p interpolation between the k-points): 18 min on 16 vCPUs (AMD EPYC)."]}}